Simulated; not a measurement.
{"material": "amorphous Al₅₉P₂₃Si₁₈ oxide", "nominal_atomic_percent": {"Al": 20.92, "O": 64.54, "P": 8.16, "Si": 6.38}, "how_its_cells_were_made": "The learned potential PET-MAD-S 1.6 cooled 6 melts of about 97 atoms (starting temperature 3400 to 4500 K) at 75 to 99 K/ps, with its pressure corrected to DFT's, to 45% of their starting temperature, and then to 300 K in a few ps. VASP, in r²SCAN+rVV10 without spin, then relaxed each glass's atoms and volume at 0 K. Springs kept the hot anions from pairing. So fast a quench leaves more disorder than a real glass has, and the composition may really crystallise or unmix.", "cell": "Number 5 of 6. One cell's values scatter about the glass's.", "atoms_in_the_cell": {"Al": 20, "O": 62, "P": 8, "Si": 6}, "structure": {"method": "A learned potential's quench, last relaxed in r²SCAN+rVV10 by our DFT code.", "cubic_cell_side_angstrom": 10.43, "positions_angstrom": {"Al": [[4.43, 2.67, 8.38], [4.1, 1.35, 5.39], [1.86, 4.81, 8.39], [8.84, 5.25, 2.45], [0.04, 0.55, 5.74], [9.85, 2.94, 4.1], [6.84, 9.64, 1.52], [5.92, 0.57, 9.08], [7.01, 2.21, 0.26], [7.93, 9.82, 7.57], [3.19, 2.22, 2.61], [2.15, 6.37, 0.93], [0.43, 0.3, 2.88], [8.03, 0.04, 4.54], [6.02, 4.63, 1.57], [2.49, 9.14, 4.64], [5.02, 8.17, 8.25], [6.07, 6.39, 4.08], [3.0, 10.2, 9.5], [6.81, 2.04, 6.46]], "O": [[1.03, 3.7, 4.32], [1.26, 10.25, 9.64], [7.72, 3.55, 6.68], [3.4, 3.76, 3.47], [4.13, 0.84, 8.73], [7.03, 2.14, 4.64], [3.3, 8.76, 8.41], [7.15, 1.0, 7.82], [3.17, 8.88, 2.99], [8.16, 8.5, 1.61], [2.29, 8.01, 5.93], [2.68, 3.12, 8.87], [9.09, 6.9, 9.16], [2.46, 4.97, 10.36], [7.02, 5.51, 2.72], [2.25, 5.88, 2.65], [9.55, 1.16, 4.04], [9.91, 1.0, 1.53], [5.13, 7.97, 6.56], [0.87, 0.23, 7.28], [4.45, 5.26, 1.79], [7.99, 8.11, 7.1], [5.32, 8.75, 1.62], [8.84, 0.09, 6.15], [3.22, 7.71, 0.79], [6.99, 0.37, 2.92], [8.61, 2.75, 0.07], [5.02, 2.22, 6.62], [1.86, 1.26, 2.82], [6.24, 9.31, 8.71], [9.52, 3.52, 2.4], [6.71, 0.47, 0.32], [3.49, 2.66, 0.96], [4.87, 4.47, 8.26], [5.82, 2.4, 9.47], [0.74, 8.34, 8.09], [0.86, 2.98, 0.45], [5.06, 6.75, 9.29], [8.99, 5.7, 6.67], [4.36, 5.92, 4.16], [0.59, 6.84, 0.3], [0.11, 8.99, 2.37], [0.17, 4.96, 9.06], [9.47, 6.8, 2.96], [9.07, 5.37, 0.67], [6.39, 2.85, 1.96], [0.09, 2.38, 5.99], [6.99, 5.79, 8.15], [5.91, 8.11, 4.12], [4.0, 9.99, 5.25], [6.32, 4.85, 10.32], [8.66, 8.9, 4.0], [8.84, 4.37, 4.56], [3.48, 10.14, 0.78], [4.66, 1.61, 3.61], [2.55, 2.11, 5.62], [6.84, 5.56, 5.41], [2.46, 6.36, 8.02], [1.69, 4.22, 6.7], [6.49, 10.2, 5.54], [1.04, 10.08, 4.59], [9.33, 9.91, 8.76]], "P": [[8.06, 4.76, 5.84], [3.79, 8.87, 1.6], [1.42, 3.15, 5.69], [3.57, 5.21, 3.07], [9.23, 8.3, 2.72], [0.38, 9.83, 8.46], [5.76, 5.43, 9.02], [9.98, 5.96, 10.03]], "Si": [[6.26, 1.79, 3.27], [5.42, 9.0, 5.37], [2.37, 3.34, 0.06], [9.85, 2.5, 1.05], [2.21, 7.82, 7.5], [8.27, 6.73, 7.76]]}}, "density": {"method": "The volume that VASP's r²SCAN+rVV10 gave after the learned potential's quench.", "known_error": "It was 4% from the measured density (root mean square) in 45 oxide glasses and dense films.", "g_per_cm3": 2.85}, "thermal_conductivity": {"method": "Calculated by the harmonic theory of Allen and Feldman, in r²SCAN+rVV10 without spin, by our plane-wave PAW DFT code. That relaxed the cell's atoms again at its volume, to 0.003 eV/Å, and found its force constants by perturbation theory, at 500 eV and Γ. They were interpolated to 4×4×4 wavevectors, with the long-ranged forces of the Born charges. A mode's diffusivity sums its couplings to the others by the heat flux, and we gave that sum's delta function a Gaussian's standard deviation of 1.6 meV, which is four spacings of the lower half of the modes. The modes have Bose–Einstein statistics, and the structure is frozen at every temperature. Anharmonicity, the long free paths of sound waves, any electrons' heat and a film's interfaces are left out.", "known_error": "It usually reads low, and it failed its check on films. For about 55 bulk oxide glasses at room temperature, it gave a median 0.8 of the measured value, and 0.65 to 1.1 for eight in ten. About a quarter of those were measured as diffusivities, which we multiplied by our own heat capacities. For 19 oxide and nitride films the median was 0.8 too, but that range was 0.5 to 1.6, and it predicted the changes between one laboratory's films no better than assuming none. In–Zn and In–Ga–Zn oxides read 0.45 to 0.75, and no oxide of Hf or Zr could be checked. Other temperatures are nearly unchecked, and the cold values can be much lower still, as Si₃N₄'s was at 100 K.", "at_300_k_w_per_m_k": 1.03, "along_x_y_and_z_at_300_k_w_per_m_k": [1.04, 1.04, 1.01], "by_temperature_w_per_m_k": {"100 K": 0.456, "150 K": 0.671, "200 K": 0.829, "250 K": 0.944, "300 K": 1.03, "400 K": 1.14, "500 K": 1.21, "600 K": 1.26}}, "dielectric_response": {"method": "Perturbation theory in r²SCAN+rVV10 by our DFT code, on a shifted 2×2×2 mesh, with the ions' part from the harmonic modes at Γ. One soft mode can dominate that part in a cell.", "known_error": "These weren't themselves checked against measurements. In 356 oxide cells both constants were a median 2% above those of a method in VASP, whose static constant erred by about 25% against measured oxides. That one was 1.6 to 1.8 times too high for five of nine films with much La or Zr, and only 0.4 to 0.6 of the four highest measured constants, those of Nb₂O₅, SrTa₂O₆, LaLuO₃ and a bismuth borate.", "electronic_dielectric_constant": 2.53, "static_dielectric_constant": 6.11, "mean_born_charges_e": {"Al": 2.83, "O": -1.67, "P": 3.51, "Si": 3.17}}, "run_times": ["r²SCAN+rVV10 relaxation, perturbation theory with a field and Allen–Feldman sums in our DFT code (96 atoms): 367 s on 16 vCPUs (AMD EPYC)."]}